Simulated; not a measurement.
{"formula": "BaSc2Ge3O10", "space_group": "P2_1/m", "property": "refractive index and optical absorption", "method": {"name": "r²SCAN by independent particles, moved to HSE06's gap, without excitons, local fields, phonons or spin–orbit coupling", "program": "dft", "known_error": "In our tests on 54 crystals with direct gaps over 1.2 eV, it missed the refractive index measured below the gap by 3% on average, while Abbe numbers were about a quarter too high, and absorption near the edge was often only half the measured."}, "notes": ["The remaining notes are on the crystal's structure and ground state.", "The gap in r²SCAN is typically 20 to 30% too narrow, by our tests."], "structure": {"cell": {"a": 5.455, "b": 12.153, "c": 6.725, "beta": 107.66}, "sites": [["Ba", "2e", 0.2216, 0.25, 0.4681], ["Sc", "4f", 0.1408, 0.6043, 0.169], ["Ge", "2e", 0.4353, 0.25, 0.0204], ["Ge", "4f", 0.3028, 0.5434, 0.7011], ["O", "2e", 0.1229, 0.25, 0.8504], ["O", "2e", 0.7026, 0.25, 0.9314], ["O", "4f", 0.1122, 0.5344, 0.8704], ["O", "4f", 0.122, 0.606, 0.4709], ["O", "4f", 0.4394, 0.1378, 0.1873], ["O", "4f", 0.4707, 0.0767, 0.695]], "relaxed_in": "r²SCAN", "starting_structure": "a guess, made by putting other elements into another crystal's structure, and relaxing or resizing it with learned potentials"}, "values": {"refractive_index_at_long_wavelengths": 1.83, "electronic_permittivity": 3.34, "refractive_index_at_589_nm": 1.85, "refractive_index_at_589_nm_by_polarisation": {"along b": 1.83, "at 44° from c": 1.85, "at 26° from a": 1.88}, "birefringence_at_long_wavelengths": 0.049, "birefringence_at_589_nm": 0.053, "abbe_number": 46, "onset_of_direct_absorption_at_1_per_μm_eV": 5.83, "onset_above_band_gap_eV": 0.16, "onset_of_direct_absorption_at_10_per_μm_eV": 6.49, "direct_absorption_at_589_nm_per_μm": 0, "efficiency_of_an_ideal_solar_cell_0.5_μm_thick_by_direct_absorption_percent": 0.0}, "ground_state": {"method": "r²SCAN", "program": "dft", "energy_above_hull_meV_per_atom": 0, "magnetic_order": "none"}, "notes_on_the_results": {"notes": ["Every transition is moved up by 1.11 eV, which makes the least direct gap 5.69 eV, as in HSE06. The band gap in HSE06 is 5.67 eV, and without phonons nothing is absorbed between the two.", "The transition across r²SCAN's least direct gap, at Γ, is weak: its Kane energy 2|p|²/m is 0.18 eV, as a mean over polarisations. The first transition at that point whose mean Kane energy is 1 eV or more lies 0.11 eV higher.", "Some polarisation reaches 1 per μm at 5.80 eV, and at 6.19 eV all of them do, a spread of 0.39 eV. The first polarisation lies at 31° from c and the last at 47° from a, 88° apart.", "Up to 13 eV, the mean ε₂, smoothed by 0.1 eV, has a peak of 4.0 at 9.2 eV.", "The onsets share the error of HSE06's gap. In our tests on crystals other than halides to which it gave 4 to 6 eV, HSE06 missed 14 measured band gaps by 0.4 eV on average, nearly always too narrow, and 28 edges of absorption by as much, either way."]}, "run_times": {"this_property": ["HSE06 single point with band energies (32 atoms, 12 k-points, bands at 6 k-points): 30 s on 16 vCPUs (AMD EPYC).", "r²SCAN single point with independent-particle optics (32 atoms, 40 k-points, 257 bands, k·p interpolation between the k-points): 51 s on 16 vCPUs (AMD EPYC).", "r²SCAN single point with independent-particle optics (32 atoms, 40 k-points, 1 k-point for the optics, 89 empty bands): 30 s on 16 vCPUs (AMD EPYC).", "Together these used 30 vCPU-minutes."]}}